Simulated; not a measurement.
{"title": "Selective deposition: binding and first reactions of SiPh(OMe)₃ [trimethoxy(phenyl)silane] on methylated amorphous SiO₂ (a model of SiOCH), with 2.8 Si–CH₃ and 1.4 OH per nm²", "notation": "A star marks what is bound to the surface. Ph is phenyl and OMe is methoxo.", "series": [{"series": "Selective deposition: SiPh(OMe)₃ [trimethoxy(phenyl)silane] on each surface", "what_changes": "the surface"}, {"series": "Selective deposition: each inhibitor on methylated amorphous SiO₂ (a model of SiOCH), with 2.8 Si–CH₃ and 1.4 OH per nm²", "what_changes": "the inhibitor"}], "method": {"slab": "The slab was cut from a glass that the learned potential PET-MAD-S 1.6 quenched from the melt, and that r²SCAN+rVV10 relaxed to zero stress. Its lower part is held, and the cut bonds there are capped with H or OH. That potential chose which silanols to condense, and CH₃ then took the place of four of the six OH that were left. One OH lies in the open, and the other is sheltered, on a Si that also bears a CH₃. r²SCAN+rVV10 relaxed that, and found none of a learned potential's annealed forms lower. For this record DFT relaxed all but the 34 held atoms of the slab's 109 (Si₂₉C₄H₂₀O₅₆), in a periodic cell of 12.05 by 12.04 Å at 91° (1.45 nm²) that is 35 Å high.", "dft": "Plane-wave PAW DFT, with a cutoff of 540 eV (around which the plane waves fade out), the Γ point alone, Gaussian smearing of 0.01 eV and a dipole correction. Each gas is one molecule in a box, at the same cutoff. Structures were converged on r²SCAN+rVV10's own forces, to 0.03 eV/Å unless a doubt says otherwise, by our optimiser, in which a learned potential only chooses the next point. Each energy is then a single point with a search for lower electronic states, magnetic ones included. The values in HSE06-D3(BJ), optB88-vdW, rev-vdW-DF2 and ωB97M-V are such single points on r²SCAN+rVV10's structures, and not those methods' own minima or saddles.", "search_for_poses": "Poses of the whole molecule were proposed by the learned potential PET-MAD-S 1.6.0 and another learned potential, from 240 starts and by brief heating. DFT relaxed 6 of the lowest. The bound state is the lowest that stayed whole, of those and of the reactions' own starts, and a lower one may exist.", "search_for_reactions": "The sorts of reaction were chosen by rule, from the molecule's groups and the face's sites. Each was searched with the potential PET-MAD (PET-MAD-S 1.6, learned from r²SCAN without spin), with D3(BJ) added, from many docked starts at a few sites of each kind and from the lowest poses, by climbing from half-made bonds and by driving them. A second search with a learned potential proposed further paths. DFT followed the likeliest paths of the likeliest sorts, going by their tops and by how firmly their products are held. A product is its own path's, and a lower one may lie at another site. A saddle has a negative curvature in DFT, and was followed down on both sides. No barrier was searched for between the gas, the bound state and a path's own start. A lower path, or another reaction altogether, may exist.", "warnings": "The optimiser's points go through the program's interface for dynamics, which can warn of a trajectory's energy whenever the search jumps to an unrelated structure. A real change of electronic state at a given structure shows against its single point, and is then listed as a doubt.", "states": "All of these are r²SCAN+rVV10's, unless a key names another method. An atom's number is its place in the cell, and a bonded neighbour is any atom within about 1.3 times the sum of the covalent radii, which at a saddle can be a mere contact. Energies count from the surface before the step, with any arriving gas far away. An imaginary wavenumber is from DFT's curvature along a direction that the optimiser's model gave, so its size is a lower limit. A slab's gap and edges are those of the whole thin slab at its k-points, surface states and underside included, so they aren't the material's own. Where a molecule has no bound empty level, its LUMO is a state of its box. The dipole is the whole cell's, and is positive where its positive end is on top. Lists of vibrations hold the other atoms still, and so can give a smaller imaginary one. Positions are those of the molecule and the atoms that hold it, with the vacuum along +z."}, "known_errors": ["This method's transition states missed our check against measurements: r²SCAN+rVV10 put 18 of 19, mostly of small molecules on silicon and metals, lower against the gas than experiments do, and was off by 0.38 eV on average (76% of their mean size, or 3.7 decades in a rate at 250 °C), and rev-vdW-DF2 by 0.30 eV (59%). A second check judged r²SCAN+rVV10's mean errors by pass marks that we fixed beforehand. Its measurements are mostly of small molecules, and its desorptions mostly of weakly bound ones, near 200 K. The 55 free-energy barriers to desorption from metals were 22% off, mostly too high, which passes, but is no better than guessing one value for all (rev-vdW-DF2 was 30% off, mostly too low, and misses). Without Au and Ag r²SCAN+rVV10's error is 32%, which would miss. The 31 on bare oxides and graphite were 18% off, which passes (rev-vdW-DF2 was 29% off, and misses). The 20 prefactors of desorption were 1.5 decades off, mostly too high, which only just passes, but is no better than guessing one value for all. The 16 free-energy barriers to a first reaction on metals were 26% off, mostly too low, which misses (rev-vdW-DF2 was 26% off, mostly too low, and misses). The 14 free-energy barriers to a layer's decomposition on metals were 51% off, mostly too high, which misses, and is no better than guessing one value for all (rev-vdW-DF2 was 50% off, and misses). The worst was four times too high, in a perfect layer that left its fragments no free site, and 3 more layers gave no value. The 10 chances that a precursor reacts at a collision were 4.2 decades off, too high in 8, which misses, and is no better than guessing one value for all (rev-vdW-DF2 was 4.0 decades off, too high in 8, and misses). About half of those references are our estimates from the dose that saturates a face, whereas the calculation is for its best site. The 12 chances that H₂ or CH₄ reacts at a collision with a metal were 1.6 decades off, too high in 12, which passes (rev-vdW-DF2 was 1.0 decades off, too high in 10, and passes). The 43 full layers' densities were 27% off, which misses. On metals the outcome was right for 42 of 43 molecules that react on heating, and 18 of 27 that leave whole, which misses. Another 5 of its slowest cases hadn't ended. No rate was checked for a precursor of Mo, Ru or Hf, on a native oxide, or for any precursor on a layer.", "In r²SCAN+rVV10, 39 bound states moved by 0.02 eV on average (1% of the binding), and by 0.2 eV at most. The tops of 34 fastest reactions moved by 0.11 eV (11% of the barrier): four were lower by 0.1 to 0.5 eV, and three were higher, the worst by 0.8 and 1.2 eV. Once a slower reaction's top fell by 0.5 eV, which made it the fastest. Both searches share their potentials and their rules for sites, so they can miss the same path.", "Outside the rates, energies are electronic ones, extrapolated to no smearing, with no zero-point, thermal or entropy terms and no spin–orbit coupling. They hold for this slab and coverage, and the slab's size wasn't varied for this case.", "The face is one ideal slab, without steps, defects or impurities other than any that its description names, and it carries one such molecule in each cell.", "These are calculated steps on ideal slabs, and no forecast of whether or where a film grows, even where the methods agree. A rule that we built on such steps called 22 of 50 published cases of selective deposition rightly (44%), where always saying “no selectivity” gets 25.", "The SiOCH slab may not be in its lowest form. "], "doubts": ["This is one patch of 1.5 nm² of one glass, whose sites differ from each other and from other patches'. It has strained small rings, and hollows about 5 Å deep. Its methyls are all on top, where a real low-k film also has them inside, and often pores."], "binding": {"value": {"quantity": "adsorption energy, which is negative where it binds. With its sign turned it's the barrier to desorption, if none lies in the way of adsorption", "eV": {"r²SCAN+rVV10": -1.13, "HSE06-D3(BJ)": -1.29, "optB88-vdW": -1.43, "rev-vdW-DF2": -1.05, "ωB97M-V": -1.22}, "agreement": "The slab's 5 methods with dispersion agree on the sign, and span 0.38 eV, or 34% of r²SCAN+rVV10's value."}, "relaxed_poses_above_the_lowest_in_r²SCAN+rVV10_eV": "0.00, 0.00, 0.03, 0.03, 0.18, 0.30. These are the relaxations' own energies, before any search for a lower magnetic state.", "held_by": "1 hydrogen bond between its O and the face's H", "shortest_distances_Å": {"its O to the face's H": 1.76}, "states": {"the surface alone": {"bonded_neighbours_Å": {"H107": "O106 0.96"}, "bader_charges_e": {"H107": 0.61}, "gap_eV": {"r²SCAN+rVV10": 6.29, "HSE06-D3(BJ)": 7.33}, "band_edges_from_the_vacuum_eV": {"r²SCAN+rVV10": {"highest_filled": -7.73, "lowest_empty": -1.43}, "HSE06-D3(BJ)": {"highest_filled": -8.57, "lowest_empty": -1.24}}, "dipole_e_Å": -0.13}, "the free molecule": {"bonded_neighbours_Å": {"Si110": "O128 1.63, O133 1.63, O123 1.64, C116 1.85", "C127": "H129 1.09, H131 1.09, H130 1.09, O128 1.42", "O128": "C127 1.42, Si110 1.63"}, "bader_charges_e": {"Si110": 3.23, "C127": 0.56, "O128": -1.42}, "homo_lumo_gap_eV": {"r²SCAN+rVV10": 5.14, "HSE06-D3(BJ)": 5.9}}, "the bound molecule": {"bonded_neighbours_Å": {"H107": "O106 0.98", "Si110": "O133 1.62, O123 1.62, O128 1.66, C116 1.85", "C127": "H131 1.09, H129 1.09, H130 1.09, O128 1.44", "O128": "C127 1.44, Si110 1.66"}, "bader_charges_e": {"H107": 0.65, "Si110": 3.23, "C127": 0.52, "O128": -1.4, "sum over the atoms from the gas": 0.05}, "gap_eV": {"r²SCAN+rVV10": 5.03, "HSE06-D3(BJ)": 5.8}, "dipole_e_Å": -0.27}}, "vibrations": {"method": "r²SCAN+rVV10, harmonic, with imaginary wavenumbers written as negative", "moving_atoms": "C9H15O3Si", "zero_point_energy_less_the_reactants_eV": 0.06, "wavenumbers_per_cm": [3341, 3184, 3172, 3164, 3151, 3139, 3115, 3099, 3094, 3092, 3073, 3072, 3013, 3002, 3000, 1624, 1601, 1514, 1502, 1500, 1495, 1494, 1493, 1489, 1487, 1484, 1473, 1455, 1362, 1325, 1219, 1213, 1209, 1199, 1184, 1181, 1180, 1175, 1146, 1127, 1100, 1095, 1052, 1042, 1022, 1016, 1000, 952, 935, 879, 841, 829, 773, 763, 728, 723, 664, 632, 494, 487, 404, 402, 344, 292, 282, 268, 192, 186, 156, 145, 130, 124, 116, 113, 96, 87, 86, 71, 69, 52, 47, 40, 35, 23]}, "positions_Å": "O106 11.10 0.94 15.91; H107 12.03 0.69 16.08; Si110 14.34 1.13 17.87; C111 15.31 2.28 15.45; C112 15.79 3.32 14.66; C113 15.91 4.60 15.19; C114 15.58 4.83 16.52; C115 15.12 3.79 17.32; C116 14.96 2.50 16.79; H117 15.21 1.29 15.02; H118 16.06 3.13 13.63; H119 16.24 5.41 14.56; H120 15.68 5.83 16.94; H121 14.86 3.98 18.35; C122 12.13 2.31 18.83; O123 13.38 1.67 19.07; H124 12.22 3.07 18.04; H125 11.37 1.59 18.53; H126 11.82 2.80 19.75; C127 13.05 -1.15 17.40; O128 13.50 0.11 16.86; H129 12.30 -1.56 16.72; H130 12.61 -1.02 18.39; H131 13.89 -1.85 17.47; C132 16.68 -0.16 18.05; O133 15.50 0.33 18.67; H134 17.03 0.50 17.25; H135 17.46 -0.22 18.82; H136 16.51 -1.15 17.63"}, "reactions": [{"sort": "exchange of its OMe with the face's O–H", "equation": "O–H* + SiPh(OMe)₃ → O–SiPh(OMe)₂* + MeOH", "reacting_bonds": {"where_the_path's_search_began": "at an OH bonded to one Si, with that group's own hydrogen", "bonds_to_form": ["H107–O123", "Si110–O106"], "bonds_to_break": ["O106–H107", "Si110–O123"]}, "outcome": "One saddle was found on the path. The product has a lower form, which a learned potential found and DFT relaxed, and the way to it wasn't calculated.", "values": [{"quantity": "barrier, from the bound molecule to the highest saddle", "eV": {"r²SCAN+rVV10": 1.29, "HSE06-D3(BJ)": 1.46, "optB88-vdW": 1.38, "rev-vdW-DF2": 1.28, "ωB97M-V": 1.38}, "agreement": "The slab's 5 methods with dispersion span 0.18 eV, or 14% of r²SCAN+rVV10's value."}, {"quantity": "energy of the highest saddle, from the reactants apart", "eV": {"r²SCAN+rVV10": 0.16, "HSE06-D3(BJ)": 0.17, "optB88-vdW": -0.05, "rev-vdW-DF2": 0.24, "ωB97M-V": 0.15}, "agreement": "The slab's 5 methods with dispersion disagree on the sign, and span 0.29 eV, or 181% of r²SCAN+rVV10's value."}, {"quantity": "reaction energy with all the products on the surface, from the reactants apart", "eV": {"r²SCAN+rVV10": -1.01, "HSE06-D3(BJ)": -1.15, "optB88-vdW": -1.26, "rev-vdW-DF2": -0.91, "ωB97M-V": -1.09}, "agreement": "The slab's 5 methods with dispersion agree on the sign, and span 0.35 eV, or 35% of r²SCAN+rVV10's value."}, {"quantity": "reaction energy with the by-product in the gas, from the reactants apart", "eV": {"r²SCAN+rVV10": -0.57, "HSE06-D3(BJ)": -0.73, "optB88-vdW": -0.71, "rev-vdW-DF2": -0.51, "ωB97M-V": -0.64}, "agreement": "The slab's 5 methods with dispersion agree on the sign, and span 0.22 eV, or 39% of r²SCAN+rVV10's value."}, {"quantity": "the same, with the product in its settled form", "eV": {"r²SCAN+rVV10": -0.73, "HSE06-D3(BJ)": -0.93, "optB88-vdW": -0.93, "rev-vdW-DF2": -0.67, "ωB97M-V": -0.82}, "agreement": "The slab's 5 methods with dispersion agree on the sign, and span 0.26 eV, or 36% of r²SCAN+rVV10's value."}, {"quantity": "desorption energy of the by-product, which includes the surface's relaxation afterwards, with no barrier searched for", "eV": {"r²SCAN+rVV10": 0.44, "HSE06-D3(BJ)": 0.43, "optB88-vdW": 0.55, "rev-vdW-DF2": 0.4, "ωB97M-V": 0.45}, "agreement": "The slab's 5 methods with dispersion agree on the sign, and span 0.15 eV, or 34% of r²SCAN+rVV10's value."}], "states": [{"state": "the path's start", "is": "a minimum", "energy_eV": -0.88, "lengths_Å": {"H107–O123": 1.71, "Si110–O106": 3.46, "O106–H107": 0.98, "Si110–O123": 1.66}, "bonded_neighbours_Å": {"O106": "H107 0.98, Si71 1.61", "H107": "O106 0.98", "Si110": "O128 1.62, O133 1.62, O123 1.66, C116 1.85", "O123": "C122 1.43, Si110 1.66"}, "bader_charges_e": {"O106": -1.5, "H107": 0.65, "Si110": 3.24, "O123": -1.41, "sum over the atoms from the gas": 0.03}, "gap_eV": {"r²SCAN+rVV10": 5.12, "HSE06-D3(BJ)": 5.87}, "dipole_e_Å": 0.13}, {"state": "the saddle", "is": "a saddle", "energy_eV": 0.16, "lengths_Å": {"H107–O123": 1.09, "Si110–O106": 2.12, "O106–H107": 1.35, "Si110–O123": 1.78}, "angles_deg": {"O106–H107–O123": 131, "Si110–O123–H107": 89, "H107–O106–Si110": 69, "O123–Si110–O106": 69}, "imaginary_wavenumber_per_cm": 489, "bonded_neighbours_Å": {"O106": "Si71 1.59, Si110 2.12", "H107": "O123 1.09", "Si110": "O133 1.64, O128 1.65, O123 1.78, O106 2.12, C116 1.87", "O123": "H107 1.09, C122 1.45, Si110 1.78"}, "bader_charges_e": {"O106": -1.57, "H107": 0.65, "Si110": 3.21, "O123": -1.34}, "gap_eV": {"r²SCAN+rVV10": 5.08, "HSE06-D3(BJ)": 5.83}, "dipole_e_Å": 0.07}, {"state": "the path's end", "is": "a minimum", "energy_eV": -1.01, "lengths_Å": {"H107–O123": 0.96, "Si110–O106": 1.62, "O106–H107": 4.39, "Si110–O123": 4.07}, "bonded_neighbours_Å": {"O106": "Si71 1.59, Si110 1.62", "H107": "O123 0.96", "Si110": "O106 1.62, O133 1.63, O128 1.63, C116 1.84", "O123": "H107 0.96, C122 1.42"}, "bader_charges_e": {"O106": -1.68, "H107": 0.58, "Si110": 3.25, "O123": -1.15}, "gap_eV": {"r²SCAN+rVV10": 4.9, "HSE06-D3(BJ)": 5.66}, "dipole_e_Å": -0.17}, {"state": "the surface after the step", "is": "a minimum", "lengths_Å": {"Si110–O106": 1.62}, "bonded_neighbours_Å": {"O106": "Si71 1.60, Si110 1.62", "Si110": "O106 1.62, O133 1.63, O128 1.63, C116 1.85"}, "bader_charges_e": {"O106": -1.68, "Si110": 3.25}, "gap_eV": {"r²SCAN+rVV10": 5.15, "HSE06-D3(BJ)": 5.9}, "band_edges_from_the_vacuum_eV": {"r²SCAN+rVV10": {"highest_filled": -6.55, "lowest_empty": -1.41}, "HSE06-D3(BJ)": {"highest_filled": -6.98, "lowest_empty": -1.08}}, "dipole_e_Å": 0.02}, {"state": "the leaving gas", "is": "a molecule of CH₄O", "lengths_Å": {"H107–O123": 0.96}, "bonded_neighbours_Å": {"H107": "O123 0.96", "O123": "H107 0.96, C122 1.42"}, "bader_charges_e": {"H107": 0.56, "O123": -1.11}, "homo_lumo_gap_eV": {"r²SCAN+rVV10": 6.42, "HSE06-D3(BJ)": 7.07}}, {"state": "the settled product", "bonded_neighbours_Å": {"O106": "Si71 1.60, Si110 1.62", "Si110": "O106 1.62, O133 1.63, O128 1.63, C116 1.85"}, "bader_charges_e": {"O106": -1.69, "Si110": 3.25}, "gap_eV": {"r²SCAN+rVV10": 5.09, "HSE06-D3(BJ)": 5.85}, "dipole_e_Å": 0.06}], "vibrations_at_its_top": {"method": "r²SCAN+rVV10, harmonic, with imaginary wavenumbers written as negative", "moving_atoms": "C9H15O4Si", "zero_point_energy_less_the_reactants_eV": 0.01, "wavenumbers_per_cm": [3185, 3177, 3168, 3166, 3156, 3147, 3131, 3116, 3088, 3067, 3054, 3037, 3003, 2980, 2238, 1625, 1602, 1511, 1500, 1497, 1496, 1490, 1489, 1484, 1474, 1471, 1460, 1458, 1357, 1321, 1210, 1207, 1205, 1201, 1184, 1183, 1182, 1181, 1135, 1127, 1112, 1106, 1100, 1073, 1053, 1019, 1014, 1002, 951, 875, 864, 812, 758, 756, 720, 695, 651, 633, 601, 490, 448, 421, 411, 406, 389, 304, 294, 269, 237, 219, 193, 180, 160, 144, 139, 139, 131, 110, 93, 87, 79, 69, 47, 40, 27, 16, -484]}, "positions_Å": {"the saddle": "Si71 10.33 0.75 14.51; O106 11.30 0.98 15.76; H107 12.50 1.47 15.39; Si110 12.87 0.04 16.84; C111 11.05 1.47 18.59; C112 10.74 2.17 19.74; C113 11.72 2.44 20.69; C114 13.02 2.00 20.47; C115 13.33 1.29 19.31; C116 12.35 1.01 18.34; H117 10.28 1.30 17.84; H118 9.72 2.51 19.91; H119 11.48 2.99 21.59; H120 13.80 2.21 21.19; H121 14.34 0.95 19.15; C122 14.70 1.91 15.65; O123 13.51 1.09 15.55; H124 14.65 2.52 16.56; H125 15.55 1.23 15.69; H126 14.74 2.53 14.76; C127 14.74 -1.62 17.92; O128 14.41 -0.47 17.17; H129 15.78 -1.86 17.72; H130 14.11 -2.47 17.64; H131 14.62 -1.43 18.99; C132 10.83 -1.79 16.81; O133 12.16 -1.40 16.52; H134 10.80 -2.27 17.79; H135 10.15 -0.94 16.82; H136 10.50 -2.50 16.06", "the surface after the step": "Si71 10.32 0.71 14.49; O106 11.21 0.91 15.80; Si110 12.01 0.49 17.15; C111 11.25 2.43 19.07; C112 11.44 3.57 19.85; C113 12.64 4.26 19.79; C114 13.66 3.82 18.96; C115 13.47 2.68 18.18; C116 12.27 1.97 18.23; H117 10.31 1.89 19.13; H118 10.64 3.92 20.50; H119 12.79 5.15 20.40; H120 14.60 4.35 18.92; H121 14.27 2.34 17.53; C127 14.35 -0.73 17.51; O128 13.42 -0.13 16.61; H129 15.32 -0.75 17.02; H130 14.05 -1.75 17.74; H131 14.43 -0.16 18.45; C132 10.76 -1.84 17.47; O133 11.14 -0.58 18.01; H134 10.24 -2.40 18.25; H135 10.08 -1.72 16.62; H136 11.62 -2.42 17.14"}}], "rates": {"about": "Rates are by transition-state theory, from each named method's energies on r²SCAN+rVV10's structures, with a value for each temperature. The spread is the range of the methods' logarithms. rev-vdW-DF2 and optB88-vdW are close kin, so their agreement shows little. Gases are ideal, with their translation, rigid rotation, symmetry number and spin. Calculated vibrations are r²SCAN+rVV10's harmonic ones, of the whole molecule and of the surface's light atoms that it engages. A small imaginary one counts as real, and any under 50 cm⁻¹ is raised to that. Every site is taken to cover 0.2 nm², to match the calculated one, to ignore its neighbours and to trap each molecule that strikes it while it's empty. Desorption follows from that by detailed balance. “At once” marks a constant over kT/h, about 10¹³ s⁻¹, where this theory fails and no spread is given. A reaction's rate is how fast an unreacted site is converted for good, if that were its only reaction. A product can fall back until its by-product leaves, or until a further step uses it up, which is assumed to take a second. Only the time that a site spends unreacted is counted, so a rate can exceed that step's. The rate includes the wait for a molecule, so it can't exceed the collisions, and methods that all reach that limit may still differ on the barrier. Tunnelling, other conformers and a weakly bound molecule's free gliding are left out, so the spread isn't the whole error. These are single steps on an ideal face, and not rates of growth.", "celsius": [150, 250, 350, 450], "gas_pressure_Pa": 10, "log10_collisions_with_a_site_per_second": [4.3, 4.2, 4.2, 4.1], "the_whole_molecule": {"vibrations": "calculated", "entropy_of_adsorption_J_per_mol_K_at_250_C_and_1_bar": -223, "desorption": {"log10_prefactor_per_second_at_250_C": 19.7, "arrhenius_activation_energy_eV_at_250_C": {"r²SCAN+rVV10": 1.01, "rev-vdW-DF2": 0.93, "optB88-vdW": 1.32, "HSE06-D3(BJ)": 1.18, "ωB97M-V": 1.11}, "log10_rate_constant_per_second": {"r²SCAN+rVV10": [7.6, 9.9, 11.5, 12.6], "rev-vdW-DF2": [8.5, 10.7, 12.1, 13.1], "optB88-vdW": [4.0, 7.0, 9.0, 10.5], "HSE06-D3(BJ)": [5.6, 8.3, 10.1, 11.4], "ωB97M-V": [6.4, 9.0, 10.7, 11.9], "spread": [4.5, 3.7, 3.1, 2.6]}}, "log10_share_of_sites_taken_if_it_did_not_react": {"r²SCAN+rVV10": [-3.3, -5.7, -7.3, -8.4], "rev-vdW-DF2": [-4.3, -6.5, -7.9, -9.0], "optB88-vdW": [-0.2, -2.8, -4.8, -6.3], "HSE06-D3(BJ)": [-1.4, -4.1, -5.9, -7.3], "ωB97M-V": [-2.2, -4.8, -6.5, -7.8], "spread": [4.1, 3.7, 3.1, 2.7]}}, "reactions": [{"equation": "O–H* + SiPh(OMe)₃ → O–SiPh(OMe)₂* + MeOH", "vibrations": "calculated", "over_its_transition_state_from_the_bound_molecule": {"log10_prefactor_per_second_at_250_C": 11.3, "arrhenius_activation_energy_eV_at_250_C": {"r²SCAN+rVV10": 1.22, "rev-vdW-DF2": 1.22, "optB88-vdW": 1.31, "HSE06-D3(BJ)": 1.39, "ωB97M-V": 1.31}, "log10_rate_constant_per_second": {"r²SCAN+rVV10": [-3.2, -0.4, 1.4, 2.8], "rev-vdW-DF2": [-3.1, -0.4, 1.5, 2.9], "optB88-vdW": [-4.3, -1.3, 0.7, 2.2], "HSE06-D3(BJ)": [-5.2, -2.1, 0.1, 1.6], "ωB97M-V": [-4.3, -1.3, 0.7, 2.2], "spread": [2.1, 1.7, 1.4, 1.3]}}, "log10_reverse_rate_constant_per_second": {"r²SCAN+rVV10": [-3.1, -0.6, 1.0, 2.3], "rev-vdW-DF2": [-2.9, -0.4, 1.2, 2.4], "optB88-vdW": [-3.6, -1.0, 0.7, 2.0], "HSE06-D3(BJ)": [-4.9, -2.1, -0.2, 1.2], "ωB97M-V": [-4.1, -1.4, 0.4, 1.7], "spread": [2.0, 1.7, 1.4, 1.2]}, "desorption_of_its_by_product": {"log10_prefactor_per_second_at_250_C": 15.4, "arrhenius_activation_energy_eV_at_250_C": {"r²SCAN+rVV10": 0.33, "rev-vdW-DF2": 0.29, "optB88-vdW": 0.44, "HSE06-D3(BJ)": 0.32, "ωB97M-V": 0.34}, "log10_rate_constant_per_second": {"r²SCAN+rVV10": [11.5, 12.2, 12.7, 13.1], "rev-vdW-DF2": [11.9, 12.6, 13.0, "at once"], "optB88-vdW": [10.2, 11.2, 11.8, 12.3], "HSE06-D3(BJ)": [11.6, 12.3, 12.8, 13.1], "ωB97M-V": [11.3, 12.1, 12.6, 13.0], "spread": [1.7, 1.4, 1.2, null]}}, "log10_chance_that_a_colliding_molecule_reacts_before_it_leaves": {"r²SCAN+rVV10": [-10.8, -10.3, -10.0, -9.7], "rev-vdW-DF2": [-11.7, -11.0, -10.6, -10.3], "optB88-vdW": [-8.3, -8.3, -8.3, -8.3], "HSE06-D3(BJ)": [-10.8, -10.4, -10.0, -9.8], "ωB97M-V": [-10.7, -10.3, -9.9, -9.7], "spread": [3.4, 2.7, 2.3, 2.0]}, "log10_rate_per_site_per_second": {"r²SCAN+rVV10": [-6.5, -6.1, -5.8, -5.6], "rev-vdW-DF2": [-7.4, -6.8, -6.4, -6.1], "optB88-vdW": [-4.5, -4.1, -4.1, -4.1], "HSE06-D3(BJ)": [-6.6, -6.2, -5.9, -5.6], "ωB97M-V": [-6.4, -6.1, -5.8, -5.5], "spread": [2.9, 2.7, 2.3, 2.0]}}]}, "run_times": ["placing of the adsorbate's starts, by geometry alone: 6 s on 4 vCPUs (Intel Xeon).", "relaxations with a learned potential, and not DFT, 2 runs (136 atoms): 2 to 64 s each on one shared H100.", "anneals by molecular dynamics, and relaxations with a learned potential, and not DFT, 2 runs (130 to 136 atoms): 49 to 60 s each on one shared H100.", "search for poses with the learned potential PET-MAD-S 1.6.0 and D3 (136 atoms): 1,964 s on 16 vCPUs (AMD EPYC).", "r²SCAN+rVV10 relaxation, with the learned potential PET-MAD choosing the steps, 11 runs (109 to 136 atoms): 38 to 392 s each on 16 vCPUs (AMD EPYC, Intel Xeon).", "r²SCAN+rVV10 single point, with a search for lower electronic states, 9 runs (109 to 136 atoms): 52 to 364 s each on 16 vCPUs (AMD EPYC, Intel Xeon).", "r²SCAN+rVV10 relaxation of a molecule in the DFT code, with the learned potential PET-MAD choosing the steps (27 atoms): 62 s on 16 vCPUs (AMD EPYC).", "r²SCAN+rVV10 single point of a molecule in the DFT code, with a search for lower electronic states (27 atoms): 47 s on 16 vCPUs (AMD EPYC).", "search for the step's paths with the learned potential PET-MAD and D3(BJ) (136 atoms): 2,728 s on 32 vCPUs (AMD EPYC).", "first guesses at the step's saddles with the learned potential PET-MAD and D3(BJ) (136 atoms): 420 s on 16 vCPUs (AMD EPYC).", "searches for saddles and their ends with a learned potential, and not DFT, 3 runs (136 atoms): 79 to 158 s each on one shared H100.", "turning groups about their bonds, with no energies: 3 s on 4 vCPUs (AMD EPYC).", "checks of the proposed structures with the learned potential PET-MAD and D3(BJ) (136 atoms): 293 s on 8 vCPUs (AMD EPYC).", "r²SCAN+rVV10 search for saddles and their ends in the DFT code, with the learned potential PET-MAD choosing the steps (136 atoms): 802 s on 32 vCPUs (AMD EPYC).", "r²SCAN+rVV10 relaxation of a molecule in the DFT code, with the learned potential PET-MAD choosing the steps (6 atoms): 34 s on 8 vCPUs (Intel Xeon).", "r²SCAN+rVV10 single point of a molecule in the DFT code, with a search for lower electronic states (6 atoms): 53 s on 8 vCPUs (Intel Xeon).", "rev-vdW-DF2 single point, with a search for lower electronic states, 3 runs (109 to 136 atoms): 49 to 167 s each on 16 vCPUs (AMD EPYC, Intel Xeon).", "optB88-vdW single point, with a search for lower electronic states, 3 runs (109 to 136 atoms): 37 to 106 s each on 16 vCPUs (AMD EPYC, Intel Xeon).", "HSE06-D3(BJ) single point, with a search for lower electronic states, 2 runs (130 to 136 atoms): 445 to 632 s each on 16 vCPUs (Intel Xeon).", "ωB97M-V single point, with a search for lower electronic states, 2 runs (130 to 136 atoms): 611 to 720 s each on 16 vCPUs (AMD EPYC).", "rev-vdW-DF2 single point of a molecule in the DFT code, with a search for lower electronic states (27 atoms): 28 s on 16 vCPUs (AMD EPYC).", "optB88-vdW single point of a molecule in the DFT code, with a search for lower electronic states (27 atoms): 27 s on 16 vCPUs (AMD EPYC).", "HSE06-D3(BJ) single point of a molecule in the DFT code, with a search for lower electronic states (27 atoms): 110 s on 16 vCPUs (Intel Xeon).", "ωB97M-V single point of a molecule in the DFT code, with a search for lower electronic states (27 atoms): 29 s on one H100.", "rev-vdW-DF2 single point of a molecule in the DFT code, with a search for lower electronic states (6 atoms): 25 s on 8 vCPUs (AMD EPYC).", "optB88-vdW single point of a molecule in the DFT code, with a search for lower electronic states (6 atoms): 27 s on 8 vCPUs (AMD EPYC).", "HSE06-D3(BJ) single point of a molecule in the DFT code, with a search for lower electronic states (6 atoms): 32 s on 8 vCPUs (AMD EPYC).", "ωB97M-V single point of a molecule in the DFT code, with a search for lower electronic states (6 atoms): 55 s on 8 vCPUs (AMD EPYC).", "HSE06-D3(BJ) single point, with a search for lower electronic states (109 atoms): 16 s on one H200.", "ωB97M-V single point, with a search for lower electronic states (109 atoms): 30 s on one H200.", "rev-vdW-DF2 single points on 4 structures in the DFT code, with a search for lower electronic states (136 atoms): 201 s on 16 vCPUs (AMD EPYC).", "optB88-vdW single points on 4 structures in the DFT code, with a search for lower electronic states (136 atoms): 176 s on 16 vCPUs (AMD EPYC).", "HSE06-D3(BJ) single points on 4 structures in the DFT code, with a search for lower electronic states (136 atoms): 933 s on 16 vCPUs (AMD EPYC).", "ωB97M-V single points on 4 structures in the DFT code, with a search for lower electronic states (136 atoms): 3,651 s on 16 vCPUs (Intel Xeon).", "r²SCAN+rVV10 force constants by finite differences in the DFT code, 19 runs (27 to 136 atoms): 84 to 2,294 s each on 16 vCPUs (AMD EPYC, Intel Xeon).", "r²SCAN+rVV10 force constants by finite differences in the DFT code (6 atoms): 224 s on 8 vCPUs (Intel Xeon)."]}